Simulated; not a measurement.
{"formula": "RbBi", "space_group": "P2_1/c", "property": "spin–orbit splittings at the band edges", "method": {"name": "r²SCAN with spin–orbit coupling", "program": "dft", "known_error": "In our tests on 11 semiconductors with no atom heavier than tellurium, r²SCAN's split-off energies were typically 5% under the measured ones (in Carrier and Wei, arXiv:cond-mat/0403409), while its gaps are usually too narrow, and its spin splittings have had only one test against measurement (Sakano et al., arXiv:1205.3005)."}, "notes": ["The bands, and so the gap, were made self-consistent with spin–orbit coupling, with no atom moved.", "The crystal has an inversion, which with time reversal keeps every level twofold, so no band's spins are split.", "Coordinates of k are in the reciprocal axes of the conventional cell.", "The remaining notes are on the crystal's structure and ground state.", "The ground state's band edges weren't searched for again with spin–orbit coupling, so its gap with that may be too wide. The ground state's two gaps alone don't show whether spin–orbit coupling has inverted the bands.", "Without spin–orbit coupling, the gap in r²SCAN+rVV10 of a compound of Pb, Bi or Po can be far wider than the real one, as it is in PbTe and Bi₂Te₃.", "With spin–orbit coupling a gap in r²SCAN+rVV10 is usually too narrow, unless the bands are inverted, so it needn't be nearer the real one than the gap without."], "caution": "Some of these results are doubtful; see the notes after them.", "structure": {"cell": {"a": 14.756, "b": 7.439, "c": 13.919, "beta": 113.95}, "sites": [["Rb", "4e", 0.1051, 0.1985, 0.4682], ["Rb", "4e", 0.1556, 0.5772, 0.6869], ["Rb", "4e", 0.3485, 0.6283, 0.0487], ["Rb", "4e", 0.3807, 0.1337, 0.8603], ["Bi", "4e", 0.077, 0.7025, 0.3827], ["Bi", "4e", 0.1048, 0.0684, 0.7313], ["Bi", "4e", 0.3918, 0.1139, 0.1358], ["Bi", "4e", 0.4279, 0.6506, 0.8146]], "relaxed_in": "r²SCAN+rVV10", "starting_structure": "a calculated one from the Materials Project"}, "values": {"r²SCAN_gap_without_the_coupling_eV": 0.61, "r²SCAN_gap_with_the_coupling_eV": 0.43, "valence_top_at": "near k = (0.5, 0.04, −0.5)", "conduction_bottom_at": "near k = (0.4, 0, 0.12)", "valence_spin_splitting_meV": 0, "valence_spin_splitting_coefficient_α_eV_Å": 0, "conduction_spin_splitting_meV": 0, "conduction_spin_splitting_coefficient_α_eV_Å": 0}, "ground_state": {"method": "r²SCAN+rVV10", "program": "dft", "energy_above_hull_meV_per_atom": 0, "magnetic_order": "none"}, "notes_on_the_results": {"notes": ["In so narrow a gap the coupling may have inverted the bands, which this calculation doesn't check.", "Without the coupling, neither edge is a threefold level that lies clear of the other bands, so no split-off energy is given.", "The remaining notes are on the crystal's structure and ground state.", "Learned potentials relaxed some other structures of this formula and put them higher, and DFT didn't calculate them, so one may still be lower."]}, "run_times": {"this_property": ["r²SCAN single point (32 atoms, 9 k-points): 22 s on 4 vCPUs (AMD EPYC).", "r²SCAN single point (32 atoms, 32 k-points): 13 s on 16 vCPUs (AMD EPYC).", "r²SCAN single point with band energies, 3 runs (32 atoms, 24 k-points): from 26 s (bands at 22 k-points) to 60 s (bands at 43 k-points) on 16 vCPUs (AMD EPYC), summing to 2.2 min.", "r²SCAN+SOC single point with band energies (32 atoms, 12 k-points, with a search for the band edges over many further k-points): 61 s on 16 vCPUs (AMD EPYC).", "Together these used 57 vCPU-minutes."]}}